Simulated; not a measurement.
{"formula": "Cu2NiPS4", "space_group": "I-4", "property": "refractive index and optical absorption", "method": {"name": "r²SCAN by independent particles, moved to HSE06's gap, without excitons, local fields, phonons or spin–orbit coupling", "program": "dft", "known_error": "We have no test on magnets, and in our tests on 54 other crystals with direct gaps over 1.2 eV, it missed the refractive index measured below the gap by 3% on average."}, "notes": ["HSE06 can open a false gap in a magnetic chalcogenide, pnictide or intermetallic compound of V, Cr, Fe, Co or Ni that is really a metal, or make a real gap far too wide: in one of our tests three times the measured one.", "The onsets share the error of HSE06's gap. In our tests on 44 magnetic insulators of 3d metals, HSE06 missed the measured gap, mostly an edge of absorption, by 0.7 eV on average, and was usually too wide.", "The remaining notes are on the crystal's structure and ground state.", "r²SCAN can choose the wrong magnetic order, or give one to a crystal that really has none."], "caution": "Some of these results are doubtful; see the notes after them.", "structure": {"cell": {"a": 5.133, "c": 10.296}, "sites": [["Cu", "2a", 0, 0, 0], ["Cu", "2c", 0, 0.5, 0.25], ["Ni", "2b", 0, 0, 0.5], ["P", "2d", 0, 0.5, 0.75], ["S", "8g", 0.2298, 0.2611, 0.629]], "relaxed_in": "r²SCAN", "starting_structure": "a calculated one from the Alexandria database"}, "values": {"refractive_index_at_long_wavelengths": 3.11, "electronic_permittivity": 9.7, "refractive_index_at_589_nm": 3.41, "refractive_index_at_589_nm_by_polarisation": {"across c": 3.32, "along c": 3.59}, "birefringence_at_long_wavelengths": 0.142, "birefringence_at_589_nm": 0.456, "abbe_number": null, "onset_of_direct_absorption_at_1_per_μm_eV": 1.74, "onset_above_band_gap_eV": 0.31, "onset_of_direct_absorption_at_10_per_μm_eV": 1.88, "direct_absorption_at_589_nm_per_μm": 15, "efficiency_of_an_ideal_solar_cell_0.5_μm_thick_by_direct_absorption_percent": 21.9}, "ground_state": {"method": "r²SCAN", "program": "dft", "energy_above_hull_meV_per_atom": 82, "magnetic_order": "antiferromagnetic"}, "notes_on_the_results": {"notes": ["Every transition is moved up by 1.27 eV, which makes the least direct gap 1.73 eV, as in HSE06. The band gap in HSE06 is 1.42 eV, and without phonons nothing is absorbed between the two.", "The transition across r²SCAN's least direct gap is weak: its Kane energy 2|p|²/m is 0.03 eV, as a mean over polarisations (0.03 across c and 0.04 along c). The first transition at that point whose mean Kane energy is 1 eV or more lies 2.03 eV higher.", "The polarisations' onsets lie close together: their spread, from where one reaches 1 per μm to where all do, is 0.03 eV.", "Up to 9 eV, the mean ε₂, smoothed by 0.1 eV, has peaks of 6.0 at 2.3 eV, 8.1 at 3.2 eV, 11 at 4.2 eV and 7.5 at 8.2 eV.", "Light of 589 nm lies above the direct gap, so the index there is the real part of a complex one, which we haven't tested and which can change fast with the wavelength. The mean index doesn't rise from 656 nm to 486, where it is 3.99 and 3.38, so it has no Abbe number.", "Sunlight (AM1.5G) offers 32.0 mA/cm² above the band gap of 1.42 eV, of which a film 500 nm thick on a mirror, with no reflection at its front, absorbs 21.4 by direct transitions. With only the radiative loss of a perfect absorber with that gap, a film's efficiency would be 21.9%. With so indirect a gap a real film also absorbs with a phonon's help, as silicon does, and could be far more efficient. That is as uncertain as the absorption near the edge.", "The shift exceeds the gap that it corrects, so the strength of the absorption near the edge is uncertain. Where that absorption is strong, the index is uncertain too, even at long wavelengths. In a magnet one shift for all transitions is crude, and those within an ion's own shell, which colour many such crystals, are missing. Its magnetic order, with its orbitals, has less symmetry than the given structure, and so adds to any difference between polarisations. Domains, or warmth, would average that part out.", "The order of its spins splits polarisations that the given structure makes alike, so the spread of the onsets is unsure, and the birefringence may owe something to that order.", "The remaining notes are on the crystal's structure and ground state.", "In its magnetic order, a distortion strains the crystal by up to 2.8% and shifts atoms by up to 0.04 Å, which is averaged out in the structure that is given.", "Calculated moments can open a gap as narrow as this crystal's in one that is really a metal, as r²SCAN's do in TaSe₂, though a real gap may also be wider."]}, "run_times": {"this_property": ["HSE06 single point with band energies (16 atoms, 30 k-points, bands at 9 k-points, spin-polarised): 1.7 min on 16 vCPUs (AMD EPYC).", "r²SCAN single point with independent-particle optics (16 atoms, 144 k-points, 36-point k-mesh for the optics, 150 bands, k·p interpolation between the k-points, spin-polarised): 58 s on 16 vCPUs (AMD EPYC).", "r²SCAN single point with independent-particle optics (16 atoms, 144 k-points, 1 k-point for the optics, 30 empty bands, spin-polarised): 43 s on 16 vCPUs (AMD EPYC).", "Together these used 54 vCPU-minutes."]}}